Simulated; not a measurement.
{"formula": "Tl3MgIn3Br8", "space_group": "R-3m", "property": "relaxed structure and formation energy", "method": {"name": "r²SCAN+rVV10", "program": "our DFT code"}, "notes": ["A learned potential took the relaxation's first steps, and DFT finished it. No distortion of lower symmetry was looked for, except any that an order of spins or orbitals brings, so the crystal may be unstable against one.", "The values with spin–orbit coupling rest on a further run, with no atom moved. All the others leave it out. In our tests on six compounds, our DFT code and VASP differed by 0.01 eV per atom on average in the coupling's effect on the formation energy.", "The hull is built from a list of measured and predicted phases of these elements, in the same method. Most of those were relaxed by a learned potential and then loosely by DFT, which in a few left the potential's cell as it was.", "Without spin–orbit coupling, which lowers free atoms of Tl, Pb, Bi and Po, the cohesive energy is too high.", "A label such as Br1 counts that element's sites, in the structure's order.", "Our list of phases has no other structure of this formula, so none was compared.", "Without spin–orbit coupling, the gap in r²SCAN+rVV10 of a halide of Tl or Pb is typically about 10% too narrow.", "With spin–orbit coupling a gap in r²SCAN+rVV10 is usually too narrow, so it needn't be nearer the real one than the gap without."], "values": {"formation_energy_eV_per_atom": -0.952, "energy_above_hull_meV_per_atom": 73, "cohesive_energy_eV_per_atom": 2.86, "band_gap_eV": 2.0, "gap_is_direct": true, "least_direct_gap_eV": 2.0, "density_g_per_cm3": 4.88, "volume_Å3_per_atom": 36.75, "magnetic_order": "none", "formation_energy_with_spin_orbit_eV_per_atom": -0.914, "band_gap_with_spin_orbit_eV": 1.87, "least_direct_gap_with_spin_orbit_eV": 1.87, "dimensions_of_bonding": 3, "is_polar": false, "nearest_neighbours_Å": {"Mg–Br": 2.72, "In–Br": 3.24, "Tl–Br": 3.27}, "neighbours": {"Tl": "6 Br (2 at 3.27 and 4 at 3.31 Å) [TlBr₆ octahedron, angles 71 to 109°]", "Mg": "6 Br at 2.72 Å [MgBr₆ octahedron]", "In": "6 Br (2 at 3.24 and 4 at 3.29 Å) [InBr₆ octahedron, angles 71 to 109°]", "Br1": "3 In at 3.24 Å and 3 Tl at 3.27 Å", "Br2": "1 Mg at 2.72 Å, 2 In at 3.29 Å and 2 Tl at 3.31 Å"}, "lowest_mixture_of_other_formulas": [{"formula": "InBr", "space_group": "Cmcm", "share_of_atoms": 0.4, "formation_energy_eV_per_atom": -0.741, "structure_is_from": "the Materials Project"}, {"formula": "TlMgBr3", "space_group": "Pnma", "share_of_atoms": 0.333, "formation_energy_eV_per_atom": -1.424, "structure_is_by_analogy": true}, {"formula": "TlBr", "space_group": "Pm-3m", "share_of_atoms": 0.267, "formation_energy_eV_per_atom": -0.954, "structure_is_from": "the Materials Project"}], "energy_above_that_mixture_meV_per_atom": 73}, "structure": {"cell": {"a": 9.197, "c": 22.575}, "sites": [["Tl", "9d", 0.5, 0, 0.5], ["Mg", "3a", 0, 0, 0], ["In", "9e", 0.5, 0, 0], ["Br", "6c", 0, 0, 0.2509], ["Br", "18h", 0.1396, 0.8604, 0.0692]], "relaxed_in": "r²SCAN+rVV10", "before_relaxation": {"source": "a calculated one from the Alexandria database", "space_group": "R-3m", "cell": {"a": 9.354, "c": 22.984}, "sites": [["Tl", "9d", 0.5, 0, 0.5], ["Mg", "3a", 0, 0, 0], ["In", "9e", 0.5, 0, 0], ["Br", "6c", 0, 0, 0.2511], ["Br", "18h", 0.1389, 0.8611, 0.0687]]}}, "notes_on_the_results": {"notes": ["Through its 6 Br, Tl shares edges with 4 Tl, 2 Mg and 4 In, and corners with 6 In. Through its 6 Br, Mg shares edges with 6 Tl and 6 In. Through its 6 Br, In shares edges with 4 Tl, 2 Mg and 4 In, and corners with 6 Tl.", "The formation energy is relative to hcp Tl, hcp Mg, fcc In and solid Br₂.", "No moments survive from a start with parallel spins.", "The band gap is direct, at Γ."], "on_the_method": {"known_error": "On compounds with a large volume per atom in our tests, it missed measured formation enthalpies by 0.06 eV per atom and volumes by 1.7% on average. Its competing phases and elements may have used any of our builds. Put on one zero, their energies agreed within 0.13 meV per atom in nine of ten, but about one magnetic run in fifty ended in another state."}}, "run_times": {"relaxation_and_ground_state": ["The learned potential PET-MAD, first guess at the structure, which DFT may not use (15 atoms): 12 s on 4 vCPUs (AMD EPYC).", "Our DFT code, r²SCAN+rVV10 single point, 2 runs (15 atoms, 16 k-points): 14 s and 23 s (spin-polarised) on 4 vCPUs (Intel Xeon).", "Our DFT code, r²SCAN+rVV10 relaxation (15 atoms, 16 k-points, 5 steps): 27 s on 4 vCPUs (Intel Xeon).", "Our DFT code, r²SCAN+rVV10 relaxation (15 atoms, 4×4×4 k-mesh, 2 steps): 5 s on 16 vCPUs (AMD EPYC).", "Our DFT code, r²SCAN+rVV10 single point with band energies (15 atoms, 16 k-points, bands at 30 k-points): 6 s on 16 vCPUs (Intel Xeon).", "Our DFT code, r²SCAN+rVV10 single point with band energies (15 atoms, 16 k-points, bands at 10 k-points): 22 s on 4 vCPUs (Intel Xeon).", "Our DFT code, r²SCAN+rVV10+SOC single point with band energies, 2 runs (15 atoms, 16 k-points): 6 s (bands at 8 k-points) and 23 s (with a search for the band edges over many further k-points) on 16 vCPUs.", "Together these used 17 vCPU-minutes."]}}